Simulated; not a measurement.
{"formula": "RaGa2I8", "space_group": "C2/m", "property": "electric field gradients and quadrupole couplings", "method": {"name": "r²SCAN+rVV10", "program": "dft", "known_error": "In our tests on 74 crystals, 83 quadrupole couplings of various elements lay typically 10% from the measured ones, and within 25% four times in five, though small ones can be far off."}, "notes": ["The gradients are for atoms at rest. Vzz is the tensor's principal value of largest size. A coupling is the size of eQVzz/h, for the isotope's tabulated quadrupole moment Q (Stone, IAEA, INDC(NDS)-0833, 2021). A site's number counts its element's sites in the structure's order.", "Spin–orbit coupling is left out, which can move the gradients at and beside I. In our tests it moved some heavy elements' by next to nothing, and Bi's in Bi₂Se₃ by over half.", "We haven't compared a gradient at Ra with measurement, so the known error doesn't cover it.", "The remaining notes are on the crystal's structure and ground state.", "Nearly all the compounds of Ra from which the hull is built are copies of like elements' compounds, so a missing competing phase is likelier than usual.", "The gap of a halide in r²SCAN+rVV10 is typically 25 to 35% too narrow, by our tests.", "With spin–orbit coupling a gap in r²SCAN+rVV10 is usually too narrow, so it needn't be nearer the real one than the gap without."], "caution": "Some of these results are doubtful; see the notes after them.", "structure": {"cell": {"a": 14.551, "b": 8.069, "c": 8.725, "beta": 109}, "sites": [["Ra", "2a", 0, 0, 0], ["Ga", "4i", 0.1989, 0, 0.688], ["I", "4i", 0.1832, 0, 0.3857], ["I", "4i", 0.3836, 0, 0.8244], ["I", "8j", 0.1171, 0.2511, 0.767]], "relaxed_in": "r²SCAN+rVV10", "starting_structure": "a guess, made by putting other elements into another crystal's structure, with its cell estimated from like compounds, by learned potentials and a fit to DFT's volumes"}, "values": {"sites": {"Ra": {"Vzz_1e21_V_per_m2": -18.5, "asymmetry": 0.08}, "Ga": {"Vzz_1e21_V_per_m2": 1.7, "asymmetry": 0.82, "isotope": "69Ga", "quadrupole_coupling_size_MHz": 7.02, "highest_NQR_line_MHz": 3.89}, "I1": {"Vzz_1e21_V_per_m2": 58.0, "asymmetry": 0.04, "Vzz_axis": "towards a neighbouring Ga", "isotope": "127I", "quadrupole_coupling_size_MHz": 965, "highest_NQR_line_MHz": 289}, "I2": {"Vzz_1e21_V_per_m2": 60.1, "asymmetry": 0.22, "Vzz_axis": "towards a neighbouring Ga", "isotope": "127I", "quadrupole_coupling_size_MHz": 1000, "highest_NQR_line_MHz": 297}, "I3": {"Vzz_1e21_V_per_m2": 56.2, "asymmetry": 0.21, "Vzz_axis": "towards a neighbouring Ga", "isotope": "127I", "quadrupole_coupling_size_MHz": 935, "highest_NQR_line_MHz": 278}}}, "ground_state": {"method": "r²SCAN+rVV10", "program": "dft", "energy_above_hull_meV_per_atom": 22, "magnetic_order": "none"}, "notes_on_the_results": {"notes": ["By Löwdin's projections, I1's p orbital along the axis of Vzz holds 1.47 electrons, and the two across it 1.88 each on average; I2's p orbital along the axis of Vzz holds 1.46 electrons, and the two across it 1.89 each on average; I3's p orbital along the axis of Vzz holds 1.46 electrons, and the two across it 1.86 each on average. These counts move charge from anions to cations, so they compare only between sites with like neighbours, and to about 0.03 electron. In our tests such counts followed large changes of a gradient, but not always those of about 10%.", "Where the asymmetry is near 1, Vzz's sign and axis say little.", "The remaining notes are on the crystal's structure and ground state.", "The crystal's relaxation moved far from the starting structure."]}, "run_times": {"this_property": ["r²SCAN+rVV10 single point with electric field gradients (11 atoms, 96 k-points): 17 s on 16 vCPUs (Intel Xeon).", "r²SCAN+rVV10 single point (11 atoms, 96 k-points): 38 s on 16 vCPUs (Intel Xeon).", "Together these used 15 vCPU-minutes."]}}